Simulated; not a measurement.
{"formula": "Sr5Sb2O2", "space_group": "Ima2", "property": "relaxed structure and formation energy", "method": {"name": "r²SCAN+rVV10", "program": "dft", "known_error": "On compounds with a large volume per atom in our tests, it missed measured formation enthalpies by 0.06 eV per atom and volumes by 1.7% on average. Its competing phases and elements may have used one too. Put on one zero, their energies agreed within 0.13 meV per atom in nine of ten, but about one magnetic run in fifty ended in another state."}, "notes": ["A learned potential took the relaxation's first steps, and DFT finished it. No distortion of lower symmetry was looked for, except any that an order of spins or orbitals brings, so the crystal may be unstable against one.", "The values with spin–orbit coupling rest on a further run, with no atom moved. All the others leave it out.", "The hull is built from a list of measured and predicted phases of these elements, in the same method. Most of those were relaxed by a learned potential and then loosely by DFT, which in a few left the potential's cell as it was.", "A label such as Sr1 counts that element's sites, in the structure's order.", "The formation energy is relative to fcc Sr (ferromagnetic in r²SCAN+rVV10, unlike the real metal; the moments lower it by about 8 meV per atom), rhombohedral Sb and O₂ molecules.", "Our list of phases has no other structure of this formula, so none was compared.", "The gap in r²SCAN+rVV10 is typically 20 to 30% too narrow, by our tests.", "With spin–orbit coupling a gap in r²SCAN+rVV10 is usually too narrow, so it needn't be nearer the real one than the gap without."], "values": {"formation_energy_eV_per_atom": -2.042, "energy_above_hull_meV_per_atom": 69, "cohesive_energy_eV_per_atom": 4.38, "band_gap_eV": 1.7, "gap_is_direct": false, "least_direct_gap_eV": 1.76, "density_g_per_cm3": 4.51, "volume_Å3_per_atom": 29.18, "magnetic_order": "none", "formation_energy_with_spin_orbit_eV_per_atom": -2.042, "band_gap_with_spin_orbit_eV": 1.54, "least_direct_gap_with_spin_orbit_eV": 1.6, "dimensions_of_bonding": 3, "is_polar": true, "nearest_neighbours_Å": {"Sr–O": 2.38, "Sr–Sb": 3.21}, "neighbours": {"Sr1": "2 O at 2.38 and 2.40 Å (128° apart) and 2 Sb at 3.21 Å [SrO₂Sb₂, with angles of 97, 104, 128 and 131°]", "Sr2": "2 O at 2.50 Å (177° apart) and 4 Sb at 3.38 to 3.47 Å", "Sr3": "2 O at 2.40 and 2.99 Å (157° apart), 4 Sb at 3.41 to 3.82 Å and 6 Sr at 3.69 to 3.96 Å", "Sb": "9 Sr at 3.21 to 3.82 Å", "O1": "6 Sr (4 at 2.50 and 2 at 2.99 Å) [OSr₆ octahedron, uneven bonds]", "O2": "4 Sr (1 at 2.38 and 3 at 2.40 Å)"}, "shortest_distances_of_other_pairs_Å": {"Sr–Sr": 3.52}, "lowest_mixture_of_other_formulas": [{"formula": "Sr4Sb2O", "space_group": "I4/mmm", "share_of_atoms": 0.778, "formation_energy_eV_per_atom": -1.845, "structure_is_from": "the Materials Project"}, {"formula": "SrO", "space_group": "Fm-3m", "share_of_atoms": 0.222, "formation_energy_eV_per_atom": -3.043, "structure_is_from": "the Materials Project"}], "energy_above_that_mixture_meV_per_atom": 69}, "structure": {"cell": {"a": 21.014, "b": 7.111, "c": 7.031}, "sites": [["Sr", "4b", 0.25, 0.1308, 0], ["Sr", "8c", 0.0033, 0.2488, 0.1218], ["Sr", "8c", 0.142, 0.526, 0.8827], ["Sb", "8c", 0.1112, 0.5038, 0.3676], ["O", "4a", 0, 0, 0.3727], ["O", "4b", 0.25, 0.0749, 0.3373]], "relaxed_in": "r²SCAN+rVV10", "before_relaxation": {"source": "a calculated one from the Alexandria database", "space_group": "Ima2", "cell": {"a": 21.279, "b": 7.186, "c": 7.09}, "sites": [["Sr", "4b", 0.25, 0.1278, 0], ["Sr", "8c", 0.0033, 0.249, 0.1271], ["Sr", "8c", 0.1425, 0.5254, 0.8873], ["Sb", "8c", 0.111, 0.5052, 0.3729], ["O", "4a", 0, 0, 0.3776], ["O", "4b", 0.25, 0.077, 0.3393]]}}, "notes_on_the_results": {"notes": ["The relaxed crystal is itself among the listed phases, one from Alexandria.", "No moments survive from a start with parallel spins.", "The band gap is indirect, from the zone-boundary point k = (1, 0, 0) to Γ. At their nearest, the two edges' k-points lie 0.30 Å⁻¹ apart. The least direct gap lies at Γ. Here k is in the reciprocal axes of the conventional cell."]}, "run_times": {"relaxation_and_ground_state": ["The learned potential PET-MAD, first guess at the structure, which DFT may not use (18 atoms): 16 s on 4 vCPUs (AMD EPYC).", "r²SCAN+rVV10 single point, 2 runs (18 atoms): 16 s (15 k-points) and 37 s (24 k-points, spin-polarised) on 4 vCPUs (AMD EPYC).", "r²SCAN+rVV10 single point (18 atoms, 72 k-points): 16 s on 16 vCPUs (AMD EPYC).", "r²SCAN+rVV10 relaxation (18 atoms, 24 k-points, 6 steps): 15 s on 16 vCPUs (AMD EPYC).", "r²SCAN+rVV10 single point with band energies (18 atoms, 24 k-points, bands at 45 k-points): 22 s on 16 vCPUs (AMD EPYC).", "r²SCAN+rVV10 single point with band energies, 2 runs (18 atoms, 24 k-points): 30 s (bands at 7 k-points) and 31 s (bands at 8 k-points) on 4 vCPUs (AMD EPYC).", "r²SCAN+rVV10+SOC single point with band energies, 2 runs (18 atoms, 15 k-points): 32 s (bands at 9 k-points) and 46 s (with a search for the band edges over many further k-points) on 16 vCPUs (AMD EPYC).", "Together these used 44 vCPU-minutes."]}}